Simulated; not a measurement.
{"formula": "Y6NiI10", "space_group": "P-1", "property": "spin–orbit splittings at the band edges", "method": {"name": "r²SCAN with spin–orbit coupling", "program": "dft", "known_error": "In our tests on 11 semiconductors with no atom heavier than tellurium, r²SCAN's split-off energies were typically 5% under the measured ones (in Carrier and Wei, arXiv:cond-mat/0403409), while its gaps are usually too narrow, and its spin splittings have had only one test against measurement (Sakano et al., arXiv:1205.3005)."}, "notes": ["The bands, and so the gap, were made self-consistent with spin–orbit coupling, with no atom moved.", "The crystal has an inversion, which with time reversal keeps every level twofold, so no band's spins are split.", "Coordinates of k are in the reciprocal axes of the conventional cell."], "caution": "The crystal's structure or ground state is in some doubt; see the notes after the results.", "structure": {"cell": {"a": 7.572, "b": 9.507, "c": 9.516, "alpha": 107.5, "beta": 97.12, "gamma": 105.09}, "sites": [["Y", "2i", 0.0284, 0.7153, 0.9142], ["Y", "2i", 0.1125, 0.0387, 0.7597], ["Y", "2i", 0.3475, 0.1246, 0.1645], ["Ni", "1a", 0, 0, 0], ["I", "2i", 0.0875, 0.3737, 0.8141], ["I", "2i", 0.2157, 0.7342, 0.6438], ["I", "2i", 0.2688, 0.0907, 0.4683], ["I", "2i", 0.3632, 0.4612, 0.2773], ["I", "2i", 0.4516, 0.8101, 0.0948]], "relaxed_in": "r²SCAN+rVV10", "starting_structure": "a measured one from the Crystallography Open Database"}, "values": {"r²SCAN_gap_without_the_coupling_eV": 0.61, "r²SCAN_gap_with_the_coupling_eV": 0.61, "valence_top_at": "zone-boundary point k = (0.5, 0, −0.5)", "conduction_bottom_at": "zone-boundary point k = (0, 0, 0.5)", "valence_spin_splitting_meV": 0, "valence_spin_splitting_coefficient_α_eV_Å": 0, "conduction_spin_splitting_meV": 0, "conduction_spin_splitting_coefficient_α_eV_Å": 0}, "ground_state": {"method": "r²SCAN+rVV10", "program": "dft", "energy_above_hull_meV_per_atom": 0, "magnetic_order": "none"}, "notes_on_the_results": {"notes": ["Without the coupling, neither edge is a threefold level that lies clear of the other bands, so no split-off energy is given.", "The remaining notes are on the crystal's structure and ground state.", "At its size, the gap in r²SCAN+rVV10 is typically 20 to 40% too narrow, by our tests, and can be under half the real one."]}, "run_times": {"this_property": ["r²SCAN single point (17 atoms, 18 k-points): 22 s on 4 vCPUs (AMD EPYC).", "r²SCAN single point (17 atoms, 80 k-points): 22 s on 16 vCPUs (AMD EPYC).", "r²SCAN single point with band energies, 3 runs (17 atoms, 36 k-points): from 18 s (bands at 15 k-points) to 42 s (bands at 150 k-points) on 16 vCPUs (AMD EPYC), summing to 85 s.", "r²SCAN+SOC single point with band energies (17 atoms, 36 k-points, with a search for the band edges over many further k-points): 54 s on 16 vCPUs (AMD EPYC).", "Together these used 44 vCPU-minutes."]}}